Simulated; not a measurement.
{"formula": "Ti2NiIr2AuAl2", "space_group": "P-4m2", "property": "orbital make-up of the electronic states", "method": {"name": "r²SCAN, with Löwdin's projections of the states", "program": "our DFT code", "known_error": "In our tests on 61 crystals, our DFT code and VASP agreed within 0.05 eV on a centre and 1 point on a share nine times in ten, but another choice of orbitals often changes a share by 10 to 60% of itself, and typically moves a centre by 0.1 eV, or by 0.3 for an early metal's d and 0.7 for a metal's p."}, "notes": ["Our DFT code projects the states on free atoms' orbitals, made orthogonal by Löwdin's method, and our own script averages over energy, so counts and shares are approximate.", "A shell's centre is the mean energy of the middle 80% of its filled states, over all its element's atoms, and its marks are the means around their 10% and 90% points. Its count includes its share of the bonds, so a formally empty shell has one too.", "Energies are from the Fermi level, and states are counted down to −12 eV, or −17 for Ti 3d and Al 3p. A shell may have gaps between its marks, so its centre is a mean and needn't be a level. Weight in a distant band can pull a mark far out, and the centre too.", "Densities of states are of both spins, and are converged to about 5%, except beside narrow peaks and in dips. Those at the Fermi level are averaged over about 0.1 eV, so beside a steep edge they take in its tail.", "The rest of the states lies in shells that aren't named, such as most elements' outer s, or in no orbital, as between the atoms. Most metals' empty p shells aren't projected on, so their neighbours' counts and shares take in part of that weight.", "These states are calculated without spin–orbit coupling, which would split Au 5d and Ir 5d.", "The remaining notes are on the crystal's structure and ground state.", "r²SCAN can give a metal moments that are too large, or that the real one lacks, and can choose the wrong order."], "caution": "The crystal's structure or ground state is in some doubt; see the notes after the results.", "structure": {"cell": {"a": 4.032, "c": 7.068}, "sites": [["Ti", "2g", 0, 0.5, 0.2335], ["Ni", "1a", 0, 0, 0], ["Ir", "1b", 0.5, 0.5, 0], ["Ir", "1d", 0, 0, 0.5], ["Au", "1c", 0.5, 0.5, 0.5], ["Al", "2g", 0, 0.5, 0.7665]], "relaxed_in": "r²SCAN", "starting_structure": "a calculated one from the Open Quantum Materials Database"}, "values": {"filled_shells": {"Ti 3d": {"electrons_per_atom": 2.9, "centre_eV": -2.66, "lower_mark_eV": -6.0, "upper_mark_eV": -0.3}, "Ni 3d": {"electrons_per_atom": 8.8, "centre_eV": -2.51, "lower_mark_eV": -4.2, "upper_mark_eV": -1.3}, "Ir 5d": {"electrons_per_atom": 8.1, "centre_eV": -3.49, "lower_mark_eV": -5.7, "upper_mark_eV": -1.8}, "Au 5d": {"electrons_per_atom": 9.5, "centre_eV": -6.13, "lower_mark_eV": -7.3, "upper_mark_eV": -3.6}, "Al 3p": {"electrons_per_atom": 2.5, "centre_eV": -4.12, "lower_mark_eV": -7.4, "upper_mark_eV": -0.9}}, "states_at_the_fermi_level_per_eV_per_atom": 0.31, "mean_states_per_eV_per_atom_in_ranges_from_the_fermi_level": {"−1.5 to 0 eV": 0.44, "−0.3 to 0 eV": 0.47, "0 to 0.3 eV": 0.36, "0 to 1.5 eV": 0.8}, "shares_at_the_fermi_level_percent": {"Ti 3d": 47, "Ir 5d": 16, "Al 3p": 13, "Ni 3d": 12, "Au 5d": 5, "the rest": 7}, "states_at_the_fermi_level_per_eV_per_atom_of_its_element": {"Ti 3d": 0.58, "Ni 3d": 0.3, "Ir 5d": 0.2, "Au 5d": 0.12, "Al 3p": 0.15}}, "ground_state": {"method": "r²SCAN", "program": "our DFT code", "energy_above_hull_meV_per_atom": 89, "magnetic_order": "ferromagnetic", "kind_of_order_is_decided_in_this_method": false}, "notes_on_the_results": {"notes": ["Within 1.5 eV of the Fermi level the density of states, per eV and atom and averaged over about 0.1 eV, is highest (1.41) at +1.25 eV. Within 1.5 eV of the Fermi level it is lowest (0.25) at +0.10 eV.", "The remaining notes are on the crystal's structure and ground state.", "The magnetic order is undecided, since the lowest states are too close to rank with confidence."]}, "run_times": {"this_property": ["Our DFT code, r²SCAN single point with density of states (8 atoms, 405 k-points, 2,560-point k-mesh for the density of states, spin-polarised): 48 s on 16 vCPUs (AMD EPYC)."]}}